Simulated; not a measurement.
{"property": "capture of carriers at a defect's level", "host": "monoclinic ZrO₂", "formula": "ZrO2", "space_group": "P2_1/c", "defect": "La on a site of Zr", "symbol": "La_Zr", "level": "(+2/+1)", "series": ["Capture at the levels of La_Zr in monoclinic ZrO₂", "Capture at the (+2/+1) level of La_Zr in monoclinic ZrO₂, alone and with a neighbouring defect", "Capture at the (+2/+1) level of defects on a site of Zr in monoclinic ZrO₂", "Capture at the (+2/+1) level of La on a cation's site, in several hosts"], "method": "Every value is calculated by DFT, and not measured, in our plane-wave PAW DFT code. Each is under its method's name: the screened hybrid HSE06; DD-r²SCAN, which is r²SCAN with a share of 1/ε∞ = 0.206 of unscreened exact exchange; the middle-range hybrid HISS; or plain r²SCAN, whose gap is too narrow. The cell has 144 sites, on r²SCAN's lattice, with one mean-value k-point and smooth cutoffs centred on 510 eV (HSE06 and HISS) and 540 eV (DD-r²SCAN and r²SCAN). Each charge's start came from a search of many sites, shapes and spins in r²SCAN and HSE06, on an earlier build. HSE06 relaxed those starts. To find two states that a downhill path joins, one charge's structure is then given the other charge and relaxed. Each method relaxed both states at those spins, and followed each along the line through the minima, with closed shells kept unpolarised. Lower electronic states were searched for at both minima's structures, and not at the other points. The points take a looser SCF tolerance than the default, which moved a test's energy by under 0.2 meV. Where the carrier leaves its orbital on the defect, the difference of the two curves is extended as a straight line. Levels have Kumagai and Oba's correction (Phys. Rev. B 89, 195205), and count from that method's own band edges. The ions beyond the cell are added, as a second vibration that a point charge displaces, to the relaxation energies, Huang–Rhys factors, light, barriers and cross-sections. Cross-sections follow Alkauskas, Yan and Van de Walle (Phys. Rev. B 90, 075202), on each method's anharmonic curves. All take HSE06's electron–phonon coupling with the bands within 26 meV of the edge, uncorrected for the cell's charge, and a point charge's Sommerfeld factor at HSE06's harmonic mean mass. That analysis is by our own code. There is no spin–orbit coupling, dispersion term, vibrational entropy or narrowing of the gap by vibrations.", "lab_check": {"result": "This kind missed most of the marks that were set before it was compared with measurements. Only its levels passed. The figures are HSE06's, mostly for Si, Ge and GaN, and no gate oxide or silicon nitride was checked.", "levels": "Passed in HSE06 and DD-r²SCAN, and missed in the other two. 55 of 57 were found, and missed by 0.13 eV on average (10% of the gap), and by up to 0.67. DD-r²SCAN's missed by 0.13, HISS's by 0.18 and r²SCAN's by 0.28. Differences within a host missed by 0.14 eV, which is 90% of their mean size, though those over 0.2 eV had the right sign in 93% of pairs. The only three in oxides (Ga₂O₃ and ZnO) were all about 0.4 eV too shallow (34 to 71% of their depth). HSE06's gaps of GaN and AlN are 8% too narrow, and the other hybrids' 5 to 16% too wide. Oxides' gaps may be further off.", "relaxation_energies": "Missed. 20 were too large by 0.17 eV on average (53% of the measured mean), as an offset and not a factor, and the other hybrids' were larger still. In GaN about 0.07 eV of that comes from how the measured ones are defined. Changes within a host were good to 28%, and those over 0.1 eV had the right sign in 96% of pairs. Ten phonon energies were 37% too low, largely as they leave out the ions beyond the cell.", "light": "Missed. All 16 energies were too low, by 0.45 eV on average (17%; DD-r²SCAN's missed by 12% and HISS's by 11%) and by up to 1.3 in ZnO, though changes over 0.2 eV within a host all had the right sign. Ten widths in GaN were within 11% on average, but their order was unreliable.", "cross_sections": "Missed badly. 30 of 44 got a value. The 16 that release under three times their relaxation energy were off by a median factor of 10, and by up to 10⁵. The other 14 were off by a median factor of about 6,000, and by up to 10¹⁰ or more, nearly all too low, as were all 7 at attractive centres.", "barriers": "Missed. The cross-sections' own had a value for only 11, which missed by 0.02 eV on average, or as much as their size. Of the 16 classical barriers on the curves, 8 were under 0.1 eV, and the rest were 0.12 to 2.3 eV. So a high barrier or a small cross-section here doesn't show that the real capture is slow."}, "known_error": "A random sample, of 69 levels of 25 defects, was repeated in HSE06 in a cell about twice as large, at one k-point. In gaps over 2 eV the levels moved by 0.3% of the gap on average, the relaxation energies by 1.5% of their mean and the barriers by 5% of theirs. In narrower gaps those were 1.3%, 7% and 27%, the last mostly in a few cases. Cross-sections typically moved under twofold, but at worst by over 10⁵ (in Ge). By the later, fuller set of those repeats, about one in nine distances between the minima, and one in seven Huang–Rhys factors, moved by 10% or more. Searching 26 crossings in all coordinates changed their barriers by about 20% of their mean, and lowered 5 by over 0.1 eV. In a small cell, VASP's HSE06 repeated 172 sums of the two relaxation energies to 0.3% of their mean in the wider gaps, and to 0.5% in the narrower. In one more it ended in another electronic state, and was 55% higher. A barrier that rests on an extended curve is rough. Searching 61 defects again, with three times the random moves, found a lower state at 7 of their 183 stable charges (4%).", "definitions": "Q is the mass-weighted distance along the straight line from the higher charge's minimum (x = 0) to the lower's (x = 1). A charge's relaxation energy is its energy at the other's structure above its own minimum. Its phonon energy is from the cell's curvature along Q about that minimum, and its Huang–Rhys factor counts the phonons in its relaxation. A barrier on the curves is the least classical energy at which the two states meet, with the carrier at its band's edge. Tunnelling or a crossing off the line can make a real activation energy far lower, and a repulsive centre's field adds to it. Marcus's is (released − λ)²/4λ, for the mean relaxation energy λ, where the two are within twofold. A capture is inverted if it releases more than the final charge's relaxation energy. Light's energies are vertical ones, between the level and that band's edge. They're given where they lie in the gap and both charges keep the carrier on the defect, and don't show that it glows. A width is at half height, for a Gaussian. It takes one vibration along the line for all those in the cell, and so is narrower than they would give wherever soft and stiff ones both take part. A cross-section is for direct capture by many phonons alone, into one final structure, and is the coefficient over √(3kT/m), with the density-of-states mass. It leaves out capture through excited or hydrogen-like states, other vibrations, Auger capture and light, so a real one can be far larger. The carrier is taken to be in its band, though many oxides trap holes by themselves. A host's atom between the sites, with an empty site beside it, has sometimes just swung aside by about 1 Å, with its bonds whole. A small v is a vacancy.", "notes_with_values_in_HSE06_unless_they_name_another_method": ["In this host HSE06 traps a hole with no defect, about 0.18 eV from its band's edge. So a defect binds one only by as much as its level is deeper than that.", "Some of these results are doubtful; see the notes after them."], "band_gap_eV": {"HSE06": 5.29, "DD-r²SCAN": 6.01, "HISS": 6.14, "r²SCAN": 4.15}, "level_above_valence_band_eV": {"HSE06": 0.32, "DD-r²SCAN": 0.73, "HISS": 0.85}, "distance_between_the_minima_u½Å": {"HSE06": 2.56, "DD-r²SCAN": 2.75, "HISS": 2.89}, "longest_move_of_an_atom_Å": {"HSE06": 0.16, "DD-r²SCAN": 0.16, "HISS": 0.17}, "part_of_each_relaxation_energy_from_ions_beyond_the_cell_eV": 0.27, "states": [{"charge": 2, "net_spin_μB": 3, "structure_in_HSE06": "One La lies on a 7-fold site of Zr, with 7 O at 2.35 to 2.43 Å.", "relaxation_is_a_rough_one_from_an_extended_curve_in": "HSE06, DD-r²SCAN and HISS", "relaxation_energy_eV": {"HSE06": 1.07, "DD-r²SCAN": 1.1, "HISS": 1.37}, "phonon_energy_meV": {"HSE06": 33, "DD-r²SCAN": 33, "HISS": 34}, "Huang_Rhys_factor": {"HSE06": 27.0, "DD-r²SCAN": 29.0, "HISS": 36.0}}, {"charge": 1, "net_spin_μB": 2, "structure_in_HSE06": "One La lies on a 7-fold site of Zr, with 7 O at 2.32 to 2.43 Å.", "relaxation_energy_eV": {"HSE06": 1.27, "DD-r²SCAN": 1.36, "HISS": 1.48}, "phonon_energy_meV": {"HSE06": 37, "DD-r²SCAN": 36, "HISS": 36}, "Huang_Rhys_factor": {"HSE06": 30.0, "DD-r²SCAN": 33.0, "HISS": 37.0}}], "electron_capture": {"reaction": "La_Zr(+2) + e⁻ → La_Zr(+1)", "centre": "attractive", "energy_released_eV": {"HSE06": 4.97, "DD-r²SCAN": 5.28, "HISS": 5.29}, "barrier_rests_on_an_extended_curve_in": "HSE06, DD-r²SCAN and HISS", "barrier_on_the_curves_eV": {"HSE06": "over 2.5", "DD-r²SCAN": "over 2.5", "HISS": "over 2.5"}, "Marcus's_barrier_eV": {"HSE06": "over 2.5", "DD-r²SCAN": "over 2.5", "HISS": "over 2.5"}, "emitted_light_eV": {"HSE06": 3.7, "DD-r²SCAN": 3.92, "HISS": 3.81}, "its_width_at_0_K_eV": {"HSE06": 0.58, "DD-r²SCAN": 0.58, "HISS": 0.59}, "doubts_on_the_cross_section": "In HSE06 the capture releases over three times its relaxation energy, where one vibration gives far too little, and other routes usually take over. An attractive centre often captures much faster through its hydrogen-like states.", "direct_multiphonon_cross_section_at_300_K_cm²": {"HSE06": "under 1e-24", "DD-r²SCAN": "under 1e-24", "HISS": "under 1e-24"}, "in_HSE06": {"coupling_eV_per_u½Å": 0.02, "coupling_taken_at": "La_Zr(+2)", "Sommerfeld_factor_at_300_K": 19.0}}, "hole_capture": {"reaction": "La_Zr(+1) + h⁺ → La_Zr(+2)", "centre": "repulsive", "energy_released_eV": {"HSE06": 0.32, "DD-r²SCAN": 0.73, "HISS": 0.85}, "barrier_rests_on_an_extended_curve_in": "HSE06, DD-r²SCAN and HISS", "barrier_on_the_curves_eV": {"DD-r²SCAN": 0.04, "HISS": 0.06}, "Marcus's_barrier_eV": {"HSE06": 0.16, "DD-r²SCAN": 0.05, "HISS": 0.06}, "absorbed_light_that_frees_the_carrier_eV": {"HSE06": 1.59, "DD-r²SCAN": 2.09, "HISS": 2.33}, "direct_multiphonon_cross_section_at_300_K_cm²": {"HSE06": 1.9e-18, "DD-r²SCAN": 1.2e-16, "HISS": 6.1e-17}, "its_range_among_the_hybrids_in_decades": 1.8, "in_HSE06": {"coupling_eV_per_u½Å": 0.07, "coupling_taken_at": "La_Zr(+2)", "Sommerfeld_factor_at_300_K": 0.0033, "coefficient_at_300_K_cm³_per_s": 1.2e-11, "cross_section_cm²": {"150 K": 4e-20, "450 K": 1.3e-17}, "its_activation_energy_near_300_K_eV": 0.13}}, "agreement_between_methods": {"the_level_lies": {"in the gap's lower half": "HSE06, DD-r²SCAN and HISS"}, "the_lower_barrier_on_the_curves_is": {"the hole's": "HSE06, DD-r²SCAN and HISS"}, "the_electron's_capture_is": {"inverted": "HSE06, DD-r²SCAN and HISS"}, "the_hole's_capture_is": {"not inverted": "HSE06, DD-r²SCAN and HISS"}, "range_of_λ_among_the_hybrids_as_percent_of_its_mean": 20}, "atoms_in_HSE06": {"orbital_that_takes_the_carrier": "By Löwdin's projections at x = 0.5 and one k-point, which can make like atoms differ, it has 59% on O9 (mostly p), 6% on O4 (mostly p) and 5% on O12 (mostly p), and 14% on the half of the atoms that is furthest from the defect.", "bonds_and_near_distances_that_change_most_Å_from_+2_to_+1": ["O10–Zr2 2.165 → 2.316", "Zr2–O9 2.224 → 2.079", "O9–Zr3 2.160 → 2.027", "Zr1–O9 2.304 → 2.172", "O13–Zr3 2.166 → 2.252", "O14–Zr3 2.090 → 2.175"], "columns": "atom | place at x = 0, in Å from the defect's middle | move to x = 1, in Å | moments at x = 0 and 1, in μB | Bader charges likewise", "nearest_atoms": ["La1 | 0.00 0.00 0.00 | 0.01 -0.02 0.01 | 0.07 0.06 | 2.21 2.21", "O1 | 2.10 0.95 0.44 | 0.00 0.01 0.00 | 0.45 0.46 | -1.07 -1.06", "O2 | 0.72 -0.79 2.11 | 0.00 0.00 0.02 | 0.01 0.01 | -1.32 -1.32", "O3 | 1.04 -2.07 -0.50 | -0.01 -0.01 0.00 | 0.50 0.48 | -1.02 -1.04", "O4 | -1.02 1.51 -1.53 | 0.12 -0.01 0.05 | 0.06 0.00 | -1.35 -1.38", "O5 | -1.29 1.54 1.31 | 0.00 -0.01 0.00 | 0.01 0.01 | -1.38 -1.38", "O6 | -1.72 -1.29 1.10 | 0.00 -0.01 0.01 | 0.01 0.01 | -1.38 -1.38", "O7 | -1.21 -1.26 -1.68 | -0.03 0.02 0.01 | 0.01 0.01 | -1.38 -1.38", "Zr1 | -2.42 2.56 -0.30 | 0.00 -0.05 -0.07 | 0.00 0.00 | 2.73 2.73", "Zr2 | -1.85 0.20 -3.07 | -0.08 0.12 0.06 | 0.00 0.00 | 2.74 2.73", "O8 | -3.55 1.00 0.34 | 0.00 -0.02 0.02 | 0.03 0.00 | -1.32 -1.34", "O9 | -3.28 1.71 -2.26 | 0.07 0.08 0.00 | 0.76 0.00 | -0.84 -1.33", "O10 | -0.79 -1.26 -4.26 | 0.00 0.00 0.01 | 0.00 0.00 | -1.38 -1.38", "O11 | -3.63 -0.78 -3.28 | -0.01 -0.03 -0.02 | 0.03 0.00 | -1.32 -1.33", "Zr3 | -4.97 3.00 -2.59 | 0.12 -0.07 0.02 | 0.01 0.00 | 2.72 2.73", "O12 | -3.62 4.37 -3.34 | -0.01 0.07 0.00 | 0.04 0.01 | -1.33 -1.34", "O13 | -6.01 4.00 -4.21 | 0.02 -0.03 0.00 | 0.00 0.00 | -1.38 -1.39", "O14 | -6.44 4.09 -1.57 | 0.03 -0.02 0.00 | 0.00 0.00 | -1.38 -1.39"]}, "curves_in_HSE06": {"columns": "x | Q in u½Å | the cell's energy in eV above its own minimum, of La_Zr(+2) | of La_Zr(+1). Brackets mark a point that the curve leaves out, as one charge's electrons are changing their state there or before it, and a dash one that wasn't obtained.", "points": ["-1.70 | -4.35 | 2.603 | –", "-1.25 | -3.21 | 1.403 | –", "-0.83 | -2.12 | 0.605 | –", "-0.42 | -1.07 | 0.152 | (1.280)", "0.00 | 0.00 | 0.000 | 1.002", "0.25 | 0.64 | 0.051 | 0.573", "0.50 | 1.28 | 0.193 | 0.259", "0.75 | 1.92 | (0.381) | 0.066", "1.00 | 2.56 | (0.469) | 0.000", "1.37 | 3.50 | (0.609) | 0.148", "1.73 | 4.44 | (1.046) | 0.611", "2.10 | 5.37 | (1.819) | 1.413", "2.47 | 6.32 | (2.990) | 2.614"]}, "host_crystal": {"primitive_cell_Å": ["5.1534 0.0000 -0.0098", "0.0000 5.2249 0.0000", "-0.8617 0.0000 5.2606"], "supercell_matrix": [[-1, -2, -1], [1, -2, 1], [-2, 1, 1]], "nearest_image_Å": 12.5, "means_over_directions_in_r²SCAN": {"optical_permittivity": 4.86, "static_permittivity": 20.1, "mean_longitudinal_optical_phonon_meV": 87}, "masses_of_one_band_and_valley_in_HSE06": {"electron": {"density_of_states": 3.1, "harmonic_mean": 1.4}, "hole": {"density_of_states": 3.3, "harmonic_mean": 2.6}}}, "notes_on_the_results": {"notes_with_values_in_HSE06_unless_they_name_another_method": ["The search for starts, in HSE06 or r²SCAN, met a state well under its own lowest La_Zr(+2), at this charge or another, in which the host had rearranged further or another defect had formed. That state wasn't taken as a start.", "The search for starts, in HSE06 or r²SCAN, met a state well under its own lowest La_Zr(+1), at this charge or another, in which the host had rearranged further or another defect had formed. That state wasn't taken as a start.", "In r²SCAN a carrier spread over the cell on relaxing, so there are no values.", "With no defect, this host traps two holes in HSE06 as an O–O bond, and this level is little deeper than that, if at all. "]}, "run_times": ["HSE06 relaxation and search for lower electronic states in our DFT code, 3 runs (144 atoms): 33 to 41 s each on one H100.", "HSE06 in our DFT code: both charges' relaxations, the points of both curves, and the searches for lower electronic states (144 atoms): 238 s on one H100.", "HSE06 relaxation of the perfect supercell, and band edges in the primitive cell, in our DFT code (144 atoms): 16 s on one H200.", "HSE06 electron–phonon couplings with the band edges in our DFT code (144 atoms): 105 s on one H100.", "DD-r²SCAN in our DFT code: both charges' relaxations, the points of both curves, and the searches for lower electronic states (144 atoms): 325 s on one H100.", "DD-r²SCAN relaxation of the perfect supercell, and band edges in the primitive cell, in our DFT code (144 atoms): 24 s on one H200.", "HISS in our DFT code: both charges' relaxations, the points of both curves, and the searches for lower electronic states (144 atoms): 372 s on one H100.", "HISS relaxation of the perfect supercell, and band edges in the primitive cell, in our DFT code (144 atoms): 33 s on one H200.", "r²SCAN in our DFT code: both charges' relaxations, the points of both curves, and the searches for lower electronic states (144 atoms): 887 s on 32 vCPUs (AMD EPYC 9755).", "r²SCAN relaxation of the perfect supercell, and band edges in the primitive cell, in our DFT code (144 atoms): 12 s on 32 vCPUs (AMD EPYC)."]}